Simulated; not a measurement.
{"formula": "Pd2RuF8", "space_group": "C2/m", "property": "Mössbauer parameters", "of": {"nucleus": "99Ru"}, "method": {"name": "r²SCAN", "program": "dft", "known_error": "In our tests its isomer shifts missed 11 measured ones by 0.06 mm/s on average, of a range of 1.9."}, "notes": ["The parameters are for atoms at rest. Velocities are for the γ ray of 89.4 keV. The coupling is eQVzz, for the excited level's tabulated quadrupole moment Q of +231 mb (Stone, IAEA, INDC(NDS)-0833, 2021).", "The hyperfine field rests on the calculated magnetic order, leaves out its orbital and dipolar parts, which can be as large, and isn't given as a value. In our tests on two oxides, with parallel spins, it was 0.9 and 2.9 times the measured one.", "The isomer shift is against Ru metal, from the density at the nucleus by a straight line that is fitted to the measured shifts of 11 sites. Four of those are complex ions, which we calculated in salts of our own choice. We haven't compared this nucleus's calculated couplings with measured ones.", "The gradients are those of the magnetic state, whose order, uneven filling of the orbitals or slight distortion can give a site a gradient or an asymmetry that the structure's symmetry forbids.", "The gradient at Ru depends on how its open d shell is filled, which spin–orbit coupling, left out here, can change. In our tests on four salts of Fe with nearly degenerate d orbitals, the splittings were mostly 1.6 to 3 times too large.", "The remaining notes are on the crystal's structure and ground state.", "r²SCAN can choose the wrong magnetic order, or give one to a crystal that really has none."], "caution": "The crystal's structure or ground state is in some doubt; see the notes after the results.", "values": {"sites": {"Ru": {"isomer_shift_mm_per_s": -0.35, "quadrupole_coupling_mm_per_s": 1.35, "Vzz_1e21_V_per_m2": 17.5, "asymmetry": 0.13, "Vzz_axis": "towards a neighbouring F", "contact_hyperfine_field_T": null}}}, "structure": {"cell": {"a": 9.386, "b": 7.006, "c": 4.427, "beta": 94.41}, "sites": [["Pd", "4i", 0.3752, 0, 0.7544], ["Ru", "2a", 0, 0, 0], ["F", "4i", 0.1426, 0, 0.7249], ["F", "4i", 0.3957, 0, 0.2553], ["F", "8j", 0.1128, 0.193, 0.227]], "relaxed_in": "r²SCAN", "starting_structure": "a calculated one from the Alexandria database"}, "ground_state": {"method": "r²SCAN", "program": "dft", "energy_above_hull_meV_per_atom": 42, "magnetic_order": "antiferromagnetic"}, "notes_on_the_results": {"notes": ["At Ru the calculation gives a contact hyperfine field of size 40.2 T.", "By Löwdin's projections, Ru's d orbitals hold 5.84 electrons, and dxy + dx²−y² − (dxz + dyz)/2 − dz² is +0.63, with z along the axis of Vzz. These counts move charge from anions to cations, so they compare only between sites with like neighbours, and to about 0.03 electron. A positive imbalance makes Vzz more positive, but uneven p orbitals, which aren't counted, often outweigh it.", "The remaining notes are on the crystal's structure and ground state.", "Without a U, the gap in r²SCAN of a compound with moments on an open d shell can be several times too narrow.", "The ground state leaves out spin–orbit coupling, which is strong on Ru, and can change or remove the moments, and with them the order and any gap."]}, "run_times": {"this_property": ["r²SCAN single point with electric field gradients (22 atoms, 144 k-points, spin-polarised): 40 s on 16 vCPUs (AMD EPYC).", "r²SCAN single point (22 atoms, 144 k-points, spin-polarised): 55 s on 16 vCPUs (AMD EPYC).", "Together these used 25 vCPU-minutes."]}}